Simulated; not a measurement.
{"formula": "KIn2UCl8", "space_group": "P2/m", "property": "effective masses", "method": {"name": "r²SCAN+rVV10 without spin–orbit coupling or phonons, as the bare bands' conductivity masses, averaged over each edge's carriers at 300 K", "program": "The DFT code and BoltzTraP2 26.3.1"}, "notes": ["A carrier's mass is the harmonic mean over directions.", "The distance to the next band is the least at one k-point, among the states within 0.1 eV of the edge.", "A density-of-states mass is that of one band with both spins which would hold as many carriers.", "The moments are held in their order, which a real crystal may have lost at 300 K. Another order, even of nearly the same energy, can halve or double a heavy mass.", "Values are capped at 50 mₑ. A heavier mass is only rough, and the interpolation's noise can make it far too light.", "In reality an actinide's 5f bands are much changed by spin–orbit coupling and by correlation, which are left out, so the figures for any edge that is made of them are only a rough guide.", "Coordinates of k are in the reciprocal axes of the conventional cell.", "The remaining notes are on the crystal's structure and ground state.", "A partly filled 5f shell has several states in r²SCAN, and a calculation can end in one that is up to 0.1 eV per atom above the lowest, with another gap and another ranking of the magnetic orders. In our tests against measurement, r²SCAN bound uranium's fluorides and chlorides too strongly, by 0.06 to 0.24 eV per atom, and most at its highest valences.", "The ground state's moments on uranium are the spins alone, without the orbital moments that spin–orbit coupling brings. The real moments on uranium, and their order, may be quite different, or they may vanish.", "r²SCAN puts the filled 5f levels of uranium too high and the empty ones too low, so the real gap may be much wider than r²SCAN's, as it was by 1.5 to 2 eV in our tests of three dioxides.", "r²SCAN+rVV10 can choose the wrong magnetic order, or give one to a crystal that really has none."], "caution": "Some of these results are doubtful; see the notes after them.", "values": {"electron_mass_mₑ": 5.1, "electron_masses_by_direction_mₑ": {"at 13° from [101]": 2.5, "along [10−1]": 5.5, "along b": "over 50"}, "electron_density_of_states_mass_mₑ": 3.7, "effective_density_of_conduction_states_at_300_K_per_cm3": 1.8e+20, "conduction_bottom_at": "zone-boundary point k = (0.5, 0.5, −0.5)", "distance_to_the_next_conduction_band_of_its_spin_eV": 0.01, "distance_to_the_conduction_bottom_of_the_other_spin_eV": 0.48, "hole_mass_mₑ": 5.9, "hole_masses_by_direction_mₑ": {"at 5° from the normal to the ab plane": 3.6, "along b": 5.8, "at 5° from a": 18}, "hole_density_of_states_mass_mₑ": 8.3, "effective_density_of_valence_states_at_300_K_per_cm3": 6e+20, "valence_top_at": "zone-boundary point k = (0, 0, 0.5)", "distance_to_the_next_valence_band_of_its_spin_eV": 0.21, "distance_to_the_valence_top_of_the_other_spin_eV": 0.0}, "structure": {"cell": {"a": 5.878, "b": 9.105, "c": 7.47, "beta": 105.89}, "sites": [["K", "1a", 0, 0, 0], ["In", "2l", 0.5, 0.229, 0.5], ["U", "1b", 0, 0.5, 0], ["Cl", "2m", 0.5127, 0, 0.2563], ["Cl", "2n", 0.4208, 0.5, 0.1963], ["Cl", "4o", 0.0569, 0.2967, 0.7779]], "relaxed_in": "r²SCAN+rVV10", "starting_structure": "a calculated one from the Alexandria database"}, "ground_state": {"method": "r²SCAN+rVV10", "program": "dft", "energy_above_hull_meV_per_atom": 151, "magnetic_order": "ferromagnetic", "kind_of_order_is_decided_in_this_method": false}, "notes_on_the_results": {"notes": ["Electrons, whose edge lies at the zone-boundary point k = (0.5, 0.5, −0.5): 2.47 mₑ at 13° from [101], 5.45 along [10−1] and 210 along b, with a harmonic mean of 5.06. Their density-of-states mass, that of one band with both spins which would hold as many carriers as all their valleys do, is 3.66 mₑ. At the edge's own wavevector, the next band of its spin lies 0.14 eV higher. Among the states within 0.1 eV of the edge, that vertical distance falls to about 0.01 eV. The other spin's edge lies about 0.48 eV higher.", "HSE06 puts the conduction bottom at zone-boundary point k = (0.5, 0, −0.5), so the electrons' masses may differ from these.", "HSE06 puts the valence top at zone-boundary point k = (0.5, 0, −0.5), so the holes' masses may differ from these.", "The gap of these bands, 0.55 eV, is well under HSE06's, 1.14, so their edges may be other states than the real ones, or have other shapes.", "The remaining notes are on the crystal's structure and ground state.", "The crystal's relaxation moved far from the starting structure.", "The crystal's strongest bonds, judged by their lengths, formed layers before its relaxation, and now form a three-dimensional network.", "The magnetic order is undecided, since the lowest states are too close to rank with confidence."], "on_the_method": {"known_error": "We have no test on magnets or on bands as narrow as its electrons' and holes', whose masses depend strongly on the functional, and whose real carriers often hop as small polarons."}}, "run_times": {"this_property": ["r²SCAN+rVV10 single point with band energies, 6 runs (12 atoms, 96 k-points, spin-polarised): from 10 s (bands at 1 k-point) to 50 s (bands at 285 k-points) on 16 vCPUs, summing to 3.0 min.", "BoltzTraP2, band interpolation and Boltzmann transport (12 atoms, 11 bands, 342 irreducible k-points): 8 s on 4 vCPUs (AMD EPYC).", "Together these used 49 vCPU-minutes."]}}